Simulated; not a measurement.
{"formula": "In7GaO12", "space_group": "C2/c", "property": "elastic stiffness", "method": {"name": "r²SCAN, from the stresses under strains of about 1% with the atoms relaxed, at 0 K", "program": "dft", "known_error": "In our tests of r²SCAN on semiconductors and insulators without moments, the bulk modulus was typically 6% from the measured one (167 crystals), and the shear modulus 4%, mostly too high (57)."}, "notes": ["The constants are the independent ones, in Voigt's notation, with x along a and y in the plane of a and b.", "The first three moduli are a polycrystal's, as Hill's means of Reuss's and Voigt's bounds, and they give the sound speeds and the Debye temperature. The hydrostatic bulk modulus is a single crystal's, in the limit of zero pressure. The minimum conductivity is Cahill's estimate of what vibrations alone would carry in the same solid fully disordered, at high temperature, and isn't the crystal's.", "An elastically stable crystal can still have unstable vibrations.", "The remaining notes are on the crystal's structure and ground state.", "The gap of an oxide of Zn, Cd, In or tetravalent Sn in r²SCAN is often half the real one."], "structure": {"cell": {"a": 14.171, "b": 10.045, "c": 10.043, "beta": 134.84}, "sites": [["In", "4a", 0, 0, 0], ["In", "4e", 0, 0.2204, 0.25], ["In", "4e", 0, 0.7093, 0.25], ["In", "8f", 0.2148, 0.2512, 0.7178], ["In", "8f", 0.2446, 0.4973, 0.5299], ["Ga", "4b", 0, 0.5, 0], ["O", "8f", 0.0841, 0.3729, 0.4545], ["O", "8f", 0.098, 0.1341, 0.7419], ["O", "8f", 0.1269, 0.3665, 0.0392], ["O", "8f", 0.1336, 0.4155, 0.7617], ["O", "8f", 0.1346, 0.1396, 0.2293], ["O", "8f", 0.1398, 0.0983, 0.5065]], "relaxed_in": "r²SCAN", "starting_structure": "an ordered model of a disordered alloy, made by putting other elements into a structure from the Materials Project or the Crystallography Open Database and relaxing it with the learned potential PET-OMat"}, "values": {"bulk_modulus_GPa": 172, "shear_modulus_GPa": 67.5, "young_modulus_GPa": 179, "poisson_ratio": 0.33, "elastically_stable": true, "elastic_constants_GPa": {"C11": 266, "C12": 129, "C13": 128, "C22": 261, "C23": 126, "C33": 258, "C44": 70.5, "C55": 67.6, "C66": 65.3, "C15": -0.4, "C25": 0.3, "C35": 0.2, "C46": 0.6}, "density_g_per_cm3": 6.98, "hydrostatic_bulk_modulus_GPa": 172, "bulk_modulus_bounds_GPa": [172, 172], "shear_modulus_bounds_GPa": [67.5, 67.5], "universal_anisotropy_index": 0.0, "bulk_over_shear_modulus": 2.55, "young_moduli_along_x_y_z_GPa": [180, 178, 176], "linear_compressibilities_along_x_y_z_per_TPa": [1.85, 1.96, 2.0], "longitudinal_sound_speed_km_per_s": 6.13, "transverse_sound_speed_km_per_s": 3.11, "mean_sound_speed_km_per_s": 3.49, "debye_temperature_K": 445, "minimum_lattice_thermal_conductivity_W_per_m_K": 1.3}, "ground_state": {"method": "r²SCAN", "program": "dft", "energy_above_hull_meV_per_atom": 19, "magnetic_order": "none"}, "run_times": {"this_property": ["r²SCAN relaxation in a fixed cell for the elastic constants, 9 runs (40 atoms, 32 k-points): from 18 s (2 steps) to 37 s (4 steps) on 16 vCPUs (AMD EPYC), summing to 4.3 min."]}}